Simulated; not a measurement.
{"formula": "C16H12Ag2N8", "space_group": "P-1", "property": "refractive index and optical absorption", "method": {"name": "r²SCAN+rVV10 by independent particles, moved to HSE06's gap, without excitons, local fields, phonons or spin–orbit coupling", "program": "dft", "known_error": "In our tests on 54 crystals with direct gaps over 1.2 eV, it missed the refractive index measured below the gap by 3% on average, while Abbe numbers were about a quarter too high, and absorption near the edge was often only half the measured."}, "notes": ["Local fields would lower the index and the absorption most for light polarised perpendicular to its layers. In our tests on four layered semiconductors, that index less the one within the layers was 0.2 to 0.6 too high, so a large birefringence may be half the real one, and a small one many times too small or of the wrong sign.", "The onsets share the error of HSE06's gap. In our tests on 80 compounds of Cu or Ag, HSE06 missed the measured gap by 0.35 eV on average, and was usually too narrow.", "Coordinates of k are in the reciprocal axes of the conventional cell.", "The remaining notes are on the crystal's structure and ground state.", "The gap in r²SCAN+rVV10 is typically 20 to 30% too narrow, by our tests."], "structure": {"cell": {"a": 7.077, "b": 8.074, "c": 8.192, "alpha": 88.59, "beta": 71.57, "gamma": 72.58}, "sites": [["Ag", "2i", 0.0347, 0.3822, 0.2099], ["C", "2i", 0.1969, 0.8168, 0.4811], ["C", "2i", 0.2298, 0.9724, 0.0146], ["C", "2i", 0.2762, 0.6655, 0.0066], ["C", "2i", 0.3437, 0.805, 0.9361], ["C", "2i", 0.3556, 0.6498, 0.4893], ["C", "2i", 0.3613, 0.2597, 0.7294], ["C", "2i", 0.434, 0.3876, 0.6122], ["C", "2i", 0.4814, 0.2183, 0.2117], ["N", "2i", 0.1338, 0.1115, 0.0794], ["N", "2i", 0.2147, 0.5534, 0.0705], ["N", "2i", 0.2934, 0.5376, 0.6007], ["N", "2i", 0.335, 0.2348, 0.3336], ["H", "2i", 0.0402, 0.803, 0.5249], ["H", "2i", 0.1986, 0.92, 0.5646], ["H", "2i", 0.1909, 0.2992, 0.7783], ["H", "2i", 0.2287, 0.8607, 0.351], ["H", "2i", 0.4183, 0.2487, 0.8399], ["H", "2i", 0.4193, 0.1307, 0.661]], "relaxed_in": "r²SCAN+rVV10", "starting_structure": "a measured one from the Crystallography Open Database"}, "values": {"refractive_index_at_long_wavelengths": 1.81, "electronic_permittivity": 3.27, "refractive_index_at_589_nm": 1.86, "refractive_index_at_589_nm_by_polarisation": {"at 30° from c": 1.59, "at 58° from a": 1.95, "at 33° from b": 2.0}, "birefringence_at_long_wavelengths": 0.365, "birefringence_at_589_nm": 0.408, "abbe_number": 22, "onset_of_direct_absorption_at_1_per_μm_eV": 3.61, "onset_above_band_gap_eV": 0.04, "onset_of_direct_absorption_at_10_per_μm_eV": 4.55, "direct_absorption_at_589_nm_per_μm": 0, "efficiency_of_an_ideal_solar_cell_0.5_μm_thick_by_direct_absorption_percent": 0.8}, "ground_state": {"method": "r²SCAN+rVV10", "program": "dft", "energy_above_hull_meV_per_atom": 315, "magnetic_order": "none"}, "notes_on_the_results": {"notes": ["Every transition is moved up by 0.87 eV, which makes the least direct gap 3.58 eV, as in HSE06. That is also its band gap.", "The transition across r²SCAN+rVV10's least direct gap, at the zone-boundary point k = (0.5, 0.5, 0), is weak: its Kane energy 2|p|²/m is 0.23 eV, as a mean over polarisations. The first transition at that point whose mean Kane energy is 1 eV or more lies 1.01 eV higher.", "Some polarisation reaches 1 per μm at 3.58 eV, and at 3.77 eV all of them do, a spread of 0.19 eV. The first polarisation lies at 52° from a and the last at 32° from c, 79° apart.", "Up to 11 eV, the mean ε₂, smoothed, has peaks of 2.6 at 4.7 eV, 5.6 at 6.0 eV and 3.2 at 8.4 eV.", "The remaining notes are on the crystal's structure and ground state.", "Its volume ends 8% smaller and its cell's c ends 6% shorter than in the measured structure from which it began. The calculation leaves out thermal and zero-point expansion."]}, "run_times": {"this_property": ["HSE06 single point with band energies (38 atoms, 36 k-points, bands at 6 k-points): 33 s on 32 vCPUs (AMD EPYC).", "r²SCAN+rVV10 single point with independent-particle optics, 2 runs (38 atoms, 48 k-points): 29 s (1 k-point for the optics, 56 empty bands) and 4.9 min (98 empty bands) on 16 vCPUs (AMD EPYC).", "Together these used 1.7 vCPU-hours."]}}